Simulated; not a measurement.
{"formula": "Ca3Si2P4", "space_group": "P2_1/c", "property": "relaxed structure and formation energy", "method": {"name": "r²SCAN", "program": "dft", "known_error": "On compounds other than oxides and halides in our tests, it missed measured formation enthalpies by 0.06 eV per atom and volumes by 1.6% on average. Its competing phases and elements may have used any of our builds. Put on one zero, their energies agreed within 0.13 meV per atom in nine of ten, but about one magnetic run in fifty ended in another state."}, "notes": ["A learned potential took the relaxation's first steps, and DFT finished it. No distortion of lower symmetry was looked for, except any that an order of spins or orbitals brings, so the crystal may be unstable against one.", "The hull is built from a list of measured and predicted phases of these elements, in the same method. Most of those were relaxed by a learned potential and then loosely by DFT, which in a few left the potential's cell as it was.", "A label such as Ca1 counts that element's sites, in the structure's order.", "The formation energy is relative to fcc Ca, diamond Si and black P (measured enthalpies usually start from red P or else from white P, which lies higher).", "Our list of phases has no other structure of this formula, so none was compared.", "The gap in r²SCAN is typically 20 to 30% too narrow, by our tests."], "structure": {"cell": {"a": 7.092, "b": 17.241, "c": 6.931, "beta": 111.77}, "sites": [["Ca", "4e", 0.2168, 0.1837, 0.012], ["Ca", "4e", 0.256, 0.0623, 0.5117], ["Ca", "4e", 0.2613, 0.5581, 0.5046], ["Si", "4e", 0.212, 0.6282, 0.0287], ["Si", "4e", 0.316, 0.7416, 0.9145], ["P", "4e", 0.0102, 0.5615, 0.7563], ["P", "4e", 0.0453, 0.686, 0.2216], ["P", "4e", 0.4927, 0.5681, 0.2389], ["P", "4e", 0.4992, 0.6994, 0.7234]], "relaxed_in": "r²SCAN", "before_relaxation": {"source": "a calculated one from the Materials Project", "space_group": "P2_1/c", "cell": {"a": 7.096, "b": 17.264, "c": 6.934, "beta": 111.82}, "sites": [["Ca", "4e", 0.2161, 0.1838, 0.0121], ["Ca", "4e", 0.2563, 0.0623, 0.5121], ["Ca", "4e", 0.2613, 0.5582, 0.5046], ["Si", "4e", 0.2121, 0.6284, 0.0283], ["Si", "4e", 0.3162, 0.7416, 0.9144], ["P", "4e", 0.0107, 0.5616, 0.7567], ["P", "4e", 0.0463, 0.686, 0.2212], ["P", "4e", 0.4924, 0.5685, 0.2387], ["P", "4e", 0.4987, 0.6995, 0.7232]]}}, "values": {"formation_energy_eV_per_atom": -1.041, "energy_above_hull_meV_per_atom": 0, "cohesive_energy_eV_per_atom": 4.28, "band_gap_eV": 1.14, "gap_is_direct": true, "least_direct_gap_eV": 1.14, "density_g_per_cm3": 2.53, "volume_Å3_per_atom": 21.86, "magnetic_order": "none", "dimensions_of_bonding": 3, "is_polar": false, "nearest_neighbours_Å": {"Si–P": 2.22, "Ca–P": 2.88}, "neighbours": {"Ca1 and Ca2": "6 P at 2.88 to 3.10 Å [CaP₆ octahedron, angles 80 to 101°]", "Ca3": "6 P at 2.89 to 3.03 Å [CaP₆ octahedron, angles 78 to 101°]", "Si1 and Si2": "3 P at 2.22 to 2.31 Å and 1 Si at 2.33 Å [SiP₃, with angles of 110 to 117°]", "P1 and P3": "1 Si at 2.22 to 2.24 Å and 5 Ca at 2.88 to 2.94 Å", "P2 and P4": "2 Si at 2.26 to 2.31 Å (94 to 99° apart) and 4 Ca at 2.96 to 3.10 Å"}, "shortest_distances_of_other_pairs_Å": {"Ca–Si": 3.31, "Ca–Ca": 3.8}, "lowest_mixture_of_other_formulas": [{"formula": "Ca4SiP4", "space_group": "P-43n", "share_of_atoms": 0.5, "formation_energy_eV_per_atom": -1.228, "structure_is_from": "the Materials Project"}, {"formula": "CaSiP2", "space_group": "P4_12_12", "share_of_atoms": 0.444, "formation_energy_eV_per_atom": -0.809, "structure_is_from": "the Materials Project"}, {"formula": "Si", "share_of_atoms": 0.056}], "energy_above_that_mixture_meV_per_atom": -67}, "notes_on_the_results": {"notes": ["Through its 6 P, Ca1 shares edges with 8 Ca and 1 Si, and corners with 4 Ca (Ca–P–Ca 169 to 176°) and 8 Si. Through their 6 P, Ca2 and Ca3 each share edges with 9 Ca and 2 Si, and corners with 4 Ca (Ca–P–Ca 169 to 177°) and 4 Si. Through its 3 P, Si1 shares edges with 3 Ca, and corners with 8 Ca and 1 Si (Si–P–Si 94°). Through its 3 P, Si2 shares edges with 2 Ca, and corners with 8 Ca and 3 Si (Si–P–Si 94 to 99°).", "The relaxed crystal is itself among the listed phases, one from the Materials Project, and the Materials Project or the COD lists a sample in its space group.", "No moments survive from a start with parallel spins.", "The band gap is direct, at Γ. The conduction bands are as low at the zone-boundary point k = (0.5, 0, −0.5), to within 0.01 eV. Here k is in the reciprocal axes of the conventional cell."]}, "run_times": {"relaxation_and_ground_state": ["The learned potential PET-MAD, first guess at the structure, which DFT may not use (36 atoms): 13 s on 4 vCPUs (AMD EPYC).", "r²SCAN single point, 2 runs (36 atoms): 12 s (12 k-points, spin-polarised) and 21 s (60 k-points) on 16 vCPUs (AMD EPYC).", "r²SCAN relaxation (36 atoms, 12 k-points, 5 steps): 14 s on 16 vCPUs (AMD EPYC).", "r²SCAN single point with band energies, 2 runs (36 atoms, 12 k-points): 16 s (bands at 20 k-points) and 26 s (bands at 42 k-points) on 16 vCPUs (AMD EPYC).", "Together these used 25 vCPU-minutes."]}}